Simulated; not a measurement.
{"material": "amorphous SiO₂/largely crystalline HfO₂ with an oxide layer of 75% Sr and 25% Nb", "family": "dipole layers between amorphous silica and largely crystalline hafnia", "design": {"dopant": "Nb", "codopant": "Sr", "share": 75}, "added_cations_1e14_per_cm2": {"Nb": 1.81, "Sr": 5.44}, "method": "Learned potentials made this structure. NEP89 quenched the two films, and PET-MAD relaxed them, and then, with every mass set to 25 u, melted the middle of the stack at 5000 K, held it at 3200 K for 4.5 ps, cooled it to 1400 K in 9 ps and then to 100 K, and relaxed it. r²SCAN at 500 eV (PAW, Γ point, dipole correction) then relaxed it for up to 12 steps, towards 0.12 eV/Å. Atoms tagged 0 stayed where the potentials put them, and those tagged 2 moved as one body. The undoped stacks' and crystalline oxides' values were calculated beforehand in the DFT code, with the same PAW files. A threshold shift is the vacuum step of a blank, which is the same stack with a layer of HfO₂, less this stack's.", "check_against_measurements": "This method missed its check: for six elements, differences between mean shifts were 0.32 V off, where 0.25 was allowed and predicting no change gives 0.44. That supports a large change's direction, and not its size. The other quantities are unchecked. No measured shift was compared for Nb. Measured with Sr alone, in other stacks: the most negative of five caps of unknown dose (Kirsch et al., Applied Physics Letters, 2008), whose shifts were 0.25 to 0.6 V in size (Sivasubramani et al., VLSI Symposium 2007).", "limits": "There is no silicon channel, gate metal or fixed charge, and the layer was put at the interface by hand. The potentials have no explicit long-range electrostatics. PET-MAD's energies favour large dipoles more than r²SCAN's do, so it probably exaggerates differences between layers. The slab's free faces can set its gap. The melt's height is fixed by an assumed volume for each oxide, which the added thickness mostly repeats.", "note": "This is one small glass. Its step scatters from glass to glass by 0.6 to 1.2 V, depending on the layer, so only the mean of many is a prediction. A state's shares are as the DFT code divides it among the atoms, and another division would give other shares.", "zero_of_the_shifts": "The blank only adds HfO₂ to HfO₂, which should shift nothing, yet its vacuum step lies 0.26 ± 0.05 V from that of the stack with no layer, for an unknown cause. So the zero of these shifts is unsure by about that much, and those from the blank were mostly more negative than the measured ones.", "threshold_shift_of_all_cells_V": {"mean": -0.974, "standard_error": 0.083, "cells": 128, "mean_from_the_stack_with_no_layer": -0.709}, "r2SCAN": {"vacuum_step_hafnia_less_silica_eV": -2.131, "slab_gap_eV": 3.108, "highest_filled_state_shares": {"O": 0.93, "Si": 0.04, "Hf": 0.0, "Sr": 0.03, "Nb": 0.0}, "lowest_empty_state_shares": {"O": 0.32, "Si": 0.01, "Hf": 0.03, "Sr": 0.01, "Nb": 0.64}, "threshold_shift_V": 0.836, "largest_force_left_eV_per_angstrom": 0.087, "dopants": {"Nb": {"effective_coordination_number": 4.95, "oxygen_bond_angstrom": 1.94, "share_of_its_oxygens_on_Si": 0.3, "share_of_its_oxygens_on_Hf": 0.5}, "Sr": {"effective_coordination_number": 5.25, "oxygen_bond_angstrom": 2.566, "share_of_its_oxygens_on_Si": 0.45, "share_of_its_oxygens_on_Hf": 0.45}}, "Si_O_Si_bridges": 44, "oxygens_on_one_Si": 8, "O_O_bonds": 0}, "structure_from_the_learned_potentials": {"cell_angstrom": [10.5, 10.5, 29.0], "elements": "O O Si O O O O Si O O O Si O O O Si O Si Si O O O O O O O Si O Si Si O O O Si O O Si O Si O Si O O O O Si O O Si O Si O O O O Si O O Si O O Si Si O O Si Si O Si Si O O O O Hf O O O O O O O O O Hf Hf O Hf Hf O O Hf O Hf O O O Hf O Hf Hf O O O O O O Hf Hf O O O Hf Hf O O Hf O Hf O O Hf O O O Hf O O O O Hf Hf O Hf O O O Hf O O O O Hf Hf O O O Sr Nb Sr Sr Sr O O Sr Nb O O O O O O Sr", "tags": "1000100110000110010010110010011010101111100110011111001110000100111100112212111222122212111221121121212122212211121212112222122111122211211121211111111111111111111", "positions_angstrom": [[6.464, 8.982, 9.86], [10.329, 9.98, 5.399], [3.38, 1.358, 6.102], [6.757, 5.049, 8.296], [0.422, 9.972, 10.11], [6.169, 8.656, 5.599], [4.841, 9.188, 7.782], [1.384, 5.7, 12.277], [6.69, 4.007, 10.824], [3.032, 5.545, 5.174], [8.821, 7.913, 5.475], [7.364, 7.682, 6.143], [7.902, 3.769, 6.327], [8.77, 7.377, 9.909], [3.213, 2.219, 10.466], [0.332, 0.782, 6.218], [10.494, 8.426, 7.508], [4.199, 2.061, 9.118], [10.331, 9.633, 8.597], [9.469, 2.91, 8.324], [0.093, 6.432, 11.604], [4.723, 3.605, 8.924], [4.949, 5.925, 10.003], [5.246, 0.851, 9.442], [10.488, 4.592, 6.619], [1.016, 7.548, 5.209], [10.183, 3.55, 9.627], [3.54, 8.05, 5.837], [9.413, 3.357, 6.763], [4.203, 5.958, 11.445], [0.068, 2.245, 10.537], [0.295, 0.471, 7.821], [6.804, 2.071, 12.649], [10.304, 8.426, 5.877], [5.202, 6.796, 12.403], [1.853, 0.997, 5.782], [10.434, 0.69, 11.14], [2.697, 6.507, 11.684], [3.03, 3.206, 11.798], [6.526, 4.739, 13.411], [7.92, 0.845, 12.83], [9.912, 2.078, 5.895], [6.963, 6.157, 5.839], [8.807, 3.772, 12.778], [0.951, 4.454, 9.088], [3.625, 4.202, 5.94], [1.872, 6.428, 7.34], [0.82, 0.543, 12.481], [7.812, 8.468, 9.158], [3.868, 9.271, 10.289], [5.831, 4.614, 9.555], [8.84, 0.611, 11.521], [3.558, 1.579, 7.709], [3.666, 2.724, 5.251], [7.255, 9.929, 13.228], [5.05, 9.669, 9.338], [3.113, 2.279, 13.1], [4.324, 0.111, 5.636], [2.386, 6.914, 5.856], [5.187, 4.408, 6.308], [7.48, 7.823, 7.742], [9.134, 6.186, 10.942], [4.714, 9.126, 6.18], [2.556, 3.998, 7.164], [1.179, 5.631, 13.857], [6.641, 6.357, 12.991], [7.285, 3.645, 12.341], [4.158, 4.372, 11.861], [6.7, 4.818, 6.685], [1.29, 4.928, 7.576], [9.23, 4.713, 10.261], [8.74, 9.752, 8.876], [6.392, 5.701, 23.761], [1.142, 8.455, 22.001], [2.911, 3.38, 18.154], [1.134, 5.727, 21.809], [1.195, 2.17, 18.086], [2.878, 4.914, 19.961], [9.597, 3.05, 16.143], [4.646, 8.457, 21.989], [4.645, 0.482, 21.804], [6.393, 0.451, 23.757], [4.286, 7.507, 18.716], [2.89, 5.702, 23.755], [9.895, 9.575, 22.298], [8.14, 1.738, 23.394], [2.496, 8.408, 16.186], [8.141, 6.987, 23.391], [1.178, 0.771, 19.679], [2.866, 9.888, 20.107], [2.904, 3.706, 16.256], [4.642, 1.74, 23.388], [4.641, 3.205, 21.998], [4.57, 0.812, 19.677], [6.407, 1.797, 19.753], [9.892, 8.14, 23.826], [6.636, 6.96, 19.392], [8.168, 0.54, 19.691], [6.39, 8.142, 23.813], [4.797, 5.837, 19.661], [4.642, 6.992, 23.382], [9.642, 7.007, 19.462], [6.39, 2.892, 23.822], [4.585, 2.137, 17.937], [1.138, 3.203, 21.998], [9.889, 5.698, 23.761], [8.148, 8.452, 22.001], [10.014, 8.616, 18.227], [9.887, 4.322, 22.291], [9.889, 2.89, 23.819], [6.416, 4.504, 20.158], [9.882, 4.492, 20.142], [8.149, 5.698, 19.723], [2.889, 4.323, 22.291], [9.942, 9.827, 20.161], [2.895, 8.141, 23.812], [2.857, 8.853, 18.032], [9.895, 0.449, 23.77], [9.952, 3.184, 18.269], [1.517, 7.46, 18.708], [2.89, 2.891, 23.818], [2.895, 9.574, 22.287], [8.148, 0.476, 21.813], [4.643, 5.727, 21.806], [8.16, 4.556, 18.077], [1.14, 1.738, 23.39], [2.896, 0.45, 23.755], [4.823, 4.643, 18.116], [10.084, 7.659, 16.531], [6.312, 9.818, 20.174], [6.364, 3.191, 18.224], [6.392, 4.323, 22.292], [8.139, 3.198, 21.998], [1.139, 6.989, 23.39], [9.859, 1.823, 19.816], [6.918, 7.285, 14.267], [8.139, 5.726, 21.809], [0.968, 5.868, 19.692], [1.098, 9.971, 18.076], [4.598, 10.02, 18.096], [1.138, 0.48, 21.809], [2.911, 1.969, 19.892], [6.399, 9.574, 22.287], [6.132, 8.673, 18.42], [8.17, 1.852, 18.012], [6.198, 8.379, 16.47], [8.088, 9.425, 18.373], [8.06, 5.074, 15.585], [6.225, 9.224, 14.764], [0.506, 9.332, 15.092], [1.766, 6.049, 16.109], [4.646, 2.308, 15.177], [0.938, 4.715, 18.068], [4.588, 9.688, 14.238], [3.218, 10.413, 12.122], [8.367, 1.451, 16.011], [8.87, 1.31, 14.091], [6.749, 3.08, 16.215], [7.92, 6.366, 12.008], [6.728, 0.431, 15.624], [9.502, 0.107, 16.439], [1.614, 4.1, 11.801], [0.344, 2.896, 13.702]]}, "structure_after_r2SCAN": {"cell_angstrom": [10.5, 10.5, 29.0], "elements": "O O Si O O O O Si O O O Si O O O Si O Si Si O O O O O O O Si O Si Si O O O Si O O Si O Si O Si O O O O Si O O Si O Si O O O O Si O O Si O O Si Si O O Si Si O Si Si O O O O Hf O O O O O O O O O Hf Hf O Hf Hf O O Hf O Hf O O O Hf O Hf Hf O O O O O O Hf Hf O O O Hf Hf O O Hf O Hf O O Hf O O O Hf O O O O Hf Hf O Hf O O O Hf O O O O Hf Hf O O O Sr Nb Sr Sr Sr O O Sr Nb O O O O O O Sr", "tags": "1000100110000110010010110010011010101111100110011111001110000100111100112212111222122212111221121121212122212211121212112222122111122211211121211111111111111111111", "positions_angstrom": [[6.463, 9.006, 9.856], [10.329, 9.98, 5.399], [3.38, 1.358, 6.102], [6.757, 5.049, 8.296], [0.402, 9.974, 10.122], [6.169, 8.656, 5.599], [4.841, 9.188, 7.782], [1.271, 5.692, 12.178], [6.649, 4.025, 10.792], [3.032, 5.545, 5.174], [8.821, 7.913, 5.475], [7.364, 7.682, 6.143], [7.902, 3.769, 6.327], [8.768, 7.407, 9.862], [3.11, 2.236, 10.381], [0.332, 0.782, 6.218], [10.494, 8.426, 7.508], [4.179, 2.068, 9.111], [10.331, 9.633, 8.597], [9.469, 2.91, 8.324], [-0.017, 6.47, 11.568], [4.723, 3.605, 8.924], [4.89, 5.935, 9.948], [5.178, 0.834, 9.495], [10.488, 4.592, 6.619], [1.016, 7.548, 5.209], [10.174, 3.548, 9.626], [3.54, 8.05, 5.837], [9.413, 3.357, 6.763], [4.082, 5.966, 11.354], [0.034, 2.232, 10.537], [0.295, 0.471, 7.821], [6.71, 2.086, 12.541], [10.304, 8.426, 5.877], [5.052, 6.812, 12.338], [1.853, 0.997, 5.782], [10.316, 0.69, 11.116], [2.57, 6.507, 11.572], [2.893, 3.217, 11.7], [6.38, 4.772, 13.309], [7.767, 0.817, 12.672], [9.912, 2.078, 5.895], [6.963, 6.157, 5.839], [8.684, 3.806, 12.869], [0.935, 4.463, 9.086], [3.625, 4.202, 5.94], [1.872, 6.428, 7.34], [0.6, 0.479, 12.512], [7.802, 8.502, 9.137], [3.849, 9.172, 10.253], [5.804, 4.635, 9.533], [8.704, 0.622, 11.37], [3.558, 1.579, 7.709], [3.666, 2.724, 5.251], [7.062, 9.909, 13.005], [5.03, 9.648, 9.342], [2.906, 2.262, 12.98], [4.324, 0.111, 5.636], [2.386, 6.914, 5.856], [5.187, 4.408, 6.308], [7.48, 7.823, 7.742], [9.052, 6.188, 10.872], [4.714, 9.126, 6.18], [2.556, 3.998, 7.164], [1.063, 5.583, 13.749], [6.515, 6.374, 12.859], [7.198, 3.664, 12.312], [4.025, 4.378, 11.782], [6.7, 4.818, 6.685], [1.29, 4.928, 7.576], [9.193, 4.691, 10.254], [8.736, 9.778, 8.845], [5.986, 5.719, 23.455], [0.736, 8.473, 21.695], [2.515, 3.367, 17.866], [0.728, 5.746, 21.503], [0.793, 2.182, 17.845], [2.475, 4.933, 19.656], [9.291, 3.013, 15.952], [4.24, 8.475, 21.683], [4.239, 0.5, 21.498], [5.987, 0.469, 23.451], [3.863, 7.498, 18.366], [2.484, 5.721, 23.449], [9.489, 9.593, 21.992], [7.735, 1.756, 23.088], [2.091, 8.552, 15.859], [7.735, 7.005, 23.085], [0.781, 0.777, 19.4], [2.478, 9.893, 19.815], [2.448, 3.557, 15.955], [4.236, 1.758, 23.082], [4.235, 3.224, 21.692], [4.191, 0.823, 19.38], [6.021, 1.813, 19.477], [9.486, 8.158, 23.52], [6.205, 6.974, 19.117], [7.775, 0.517, 19.405], [5.984, 8.161, 23.507], [4.385, 5.841, 19.335], [4.236, 7.01, 23.076], [9.235, 7.027, 19.074], [5.984, 2.91, 23.516], [4.223, 2.149, 17.653], [0.732, 3.221, 21.692], [9.483, 5.716, 23.455], [7.742, 8.47, 21.694], [9.601, 8.68, 17.832], [9.482, 4.34, 21.985], [9.483, 2.908, 23.512], [6.013, 4.516, 19.844], [9.481, 4.53, 19.849], [7.747, 5.748, 19.42], [2.483, 4.341, 21.985], [9.537, 9.826, 19.852], [2.49, 8.16, 23.506], [2.454, 8.904, 17.72], [9.49, 0.468, 23.464], [9.568, 3.198, 18.059], [1.133, 7.466, 18.341], [2.484, 2.91, 23.512], [2.489, 9.593, 21.981], [7.742, 0.494, 21.507], [4.237, 5.745, 21.499], [7.774, 4.572, 17.799], [0.734, 1.757, 23.084], [2.491, 0.469, 23.449], [4.428, 4.653, 17.787], [9.692, 7.674, 16.179], [5.887, 9.833, 19.875], [6.004, 3.203, 17.959], [5.986, 4.342, 21.986], [7.733, 3.217, 21.692], [0.733, 7.007, 23.084], [9.471, 1.831, 19.589], [6.839, 7.324, 14.1], [7.734, 5.744, 21.503], [0.56, 5.913, 19.371], [0.716, 10.006, 17.806], [4.203, 10.047, 17.786], [0.732, 0.498, 21.503], [2.532, 1.979, 19.595], [5.993, 9.593, 21.981], [5.703, 8.666, 18.12], [7.808, 1.86, 17.794], [5.767, 8.346, 16.182], [7.649, 9.39, 18.109], [7.945, 5.056, 15.324], [5.958, 9.199, 14.496], [0.049, 9.419, 14.678], [1.534, 6.158, 15.93], [4.338, 2.124, 15.025], [0.556, 4.734, 17.775], [4.347, 9.709, 13.939], [2.97, 10.377, 11.94], [8.04, 1.434, 15.809], [8.729, 1.179, 13.961], [6.472, 2.991, 15.961], [7.777, 6.349, 11.86], [6.444, 0.379, 15.382], [9.117, 0.044, 16.346], [1.481, 4.105, 11.697], [0.328, 2.923, 13.772]]}, "run_times": ["melt and quench of 2 cells with the learned potential PET-MAD, 64 runs (163 atoms): 3,030 to 8,620 s each on 4 vCPUs (AMD EPYC, Intel Xeon).", "r²SCAN relaxation, 128 runs (163 atoms): 146 to 1,236 s each on 16 vCPUs (AMD EPYC, Intel Xeon).", "HSE06 single point, 4 runs (163 atoms): 432 to 804 s each on 16 vCPUs (AMD EPYC)."]}